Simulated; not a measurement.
{"formula": "Na2ZnGeS4", "space_group": "I-4", "property": "spin–orbit splittings at the band edges", "method": {"name": "r²SCAN with spin–orbit coupling", "program": "dft", "known_error": "In our tests on 11 semiconductors with no atom heavier than tellurium, r²SCAN's split-off energies were typically 5% under the measured ones (in Carrier and Wei, arXiv:cond-mat/0403409), while its gaps are usually too narrow, and its spin splittings have had only one test against measurement (Sakano et al., arXiv:1205.3005)."}, "notes": ["The bands, and so the gap, were made self-consistent with spin–orbit coupling, with no atom moved.", "The remaining notes are on the crystal's structure and ground state.", "The gap in r²SCAN is typically 20 to 30% too narrow, by our tests."], "values": {"r²SCAN_gap_without_the_coupling_eV": 3.07, "r²SCAN_gap_with_the_coupling_eV": 3.07, "valence_top_at": "Γ", "conduction_bottom_at": "Γ", "valence_spin_splitting_meV": 0, "valence_spin_splitting_coefficient_α_eV_Å": "under 0.05", "conduction_spin_splitting_meV": 0, "conduction_spin_splitting_coefficient_α_eV_Å": "under 0.05"}, "structure": {"cell": {"a": 6.353, "c": 9.014}, "sites": [["Na", "2a", 0, 0, 0], ["Na", "2c", 0, 0.5, 0.25], ["Zn", "2b", 0, 0, 0.5], ["Ge", "2d", 0, 0.5, 0.75], ["S", "8g", 0.1847, 0.2654, 0.6217]], "relaxed_in": "r²SCAN", "starting_structure": "a calculated one, made by putting other elements into a structure from the Materials Project or the Crystallography Open Database and relaxing it with the learned potential PET-OMat"}, "ground_state": {"method": "r²SCAN", "program": "dft", "energy_above_hull_meV_per_atom": 11, "magnetic_order": "none"}, "notes_on_the_results": {"notes": ["Without the coupling, neither edge is a threefold level that lies clear of the other bands, so no split-off energy is given.", "Spins at the valence edge: the band's two branches lie within 1 meV of each other. Near Γ they have no splitting that is linear in k, or one with a coefficient under 0.05 eV Å. The fit gives about 0.033, which is too small to be resolved here.", "Spins at the conduction edge: the band's two branches lie within 1 meV of each other. Near Γ they have no splitting that is linear in k, or one with a coefficient under 0.05 eV Å."]}, "run_times": {"this_property": ["r²SCAN+SOC single point with band energies (8 atoms, 4×4×4 k-mesh, with a search for the band edges over many further k-points): 15 s on 16 vCPUs (Intel Xeon)."]}}